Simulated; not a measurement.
{"series": "Core levels of the products of the adsorption of ClF3 on H-ended (100) faces", "what_changes": "the semiconductor", "about": "These values are gathered from the members' own records, and the series may have further members that aren't given here. A pair of members is compared in the methods that have both. The methods disagree on it if two put it in opposite orders, each by more than any stated margin, and it's otherwise too close to tell if one is within that margin. Signs are counted likewise. A percentage is null where the mean size is within the margin. Agreement between methods doesn't show that they're right.", "quantities": [{"quantity": "Cl 2p3/2 binding energy from the clean face's vacuum level, in eV", "methods_and_checks": ["Plane-wave PAW DFT in VASP 6.6.1, as the difference of total energies with and without a core hole, corrected on a surface for the hole's periodic images. Each functional takes the same structure, which r²SCAN+rVV10 in our DFT code relaxed, mostly from a learned potential's proposal. Each element's binding energies are tied to one measured line, so the functionals' agreement on their size shows little, and it's their changes between members that test them. The runs have a frozen core, and on our test molecules r²SCAN's 2p shifts of Al, Si, P and S were on average 6 to 7% larger than all-electron PySCF's, by up to 0.6 eV, and some metals' were off by as large a share or more. A small shift whose initial- and final-state parts nearly cancel can be off by a larger one. A member with unlike atoms of an element gives the sort that its note names. Unless the quantity names an element, that atom can be of another element from one member to the next, as the one that binds comes first. Outside metals each face has its own zero, its vacuum level, so a change of binding energy between faces includes that of their potentials, and spectra wouldn't show it as it stands. Members can differ in their site and coverage, and their own records have the known errors."], "members": [{"member": "Si(100)-(2×1), with one H on each dimer atom", "note": "2p3/2 of Cl, bonded to Si of the surface", "r²SCAN": 203.82, "HSE06": 203.76, "PBEsol": 203.79}, {"member": "Si₀.₅Ge₀.₅(100)-(2×1), with one H on each dimer atom", "note": "2p3/2 of Cl, bonded to Si of the surface", "r²SCAN": 203.76, "HSE06": 203.7, "PBEsol": 203.73}, {"member": "Ge(100)-(2×1), with one H on each dimer atom", "note": "2p3/2 of Cl in ClFH, bonded to H and F; its own record has a doubt. Its energy was slow to settle, probably as electrons drifted into a level that the hole pulls down, so every functional's value may include some or all of that transfer.", "r²SCAN": 203.79, "HSE06": 204.07, "PBEsol": 203.77}], "agreement": {"margin": 0.1, "all methods": {"on_each_member's_sign": {"agree": 3, "disagree": 0}, "on_each_pair's_order": {"agree": 0, "disagree": 0, "too_close_to_tell": 3}}, "HSE06 against r²SCAN": {"on_each_member's_sign": {"agree": 3, "disagree": 0}, "on_each_pair's_order": {"agree": 0, "disagree": 0, "too_close_to_tell": 3}, "mean_difference": 0.0533, "mean_absolute_difference_as_percent_of_the_mean_size": 0.1, "mean_absolute_difference_in_changes_between_members_as_percent_of_their_mean_size": null}, "PBEsol against r²SCAN": {"on_each_member's_sign": {"agree": 3, "disagree": 0}, "on_each_pair's_order": {"agree": 0, "disagree": 0, "too_close_to_tell": 3}, "mean_difference": -0.0267, "mean_absolute_difference_as_percent_of_the_mean_size": 0.0, "mean_absolute_difference_in_changes_between_members_as_percent_of_their_mean_size": null}}}, {"quantity": "shift from free ClF3's Cl bonded to 3 F, in eV", "methods_and_checks": ["Plane-wave PAW DFT in VASP 6.6.1, as the difference of total energies with and without a core hole, corrected on a surface for the hole's periodic images. Each functional takes the same structure, which r²SCAN+rVV10 in our DFT code relaxed, mostly from a learned potential's proposal. Each element's binding energies are tied to one measured line, so the functionals' agreement on their size shows little, and it's their changes between members that test them. The runs have a frozen core, and on our test molecules r²SCAN's 2p shifts of Al, Si, P and S were on average 6 to 7% larger than all-electron PySCF's, by up to 0.6 eV, and some metals' were off by as large a share or more. A small shift whose initial- and final-state parts nearly cancel can be off by a larger one. A member with unlike atoms of an element gives the sort that its note names. Unless the quantity names an element, that atom can be of another element from one member to the next, as the one that binds comes first. Outside metals each face has its own zero, its vacuum level, so a change of binding energy between faces includes that of their potentials, and spectra wouldn't show it as it stands. Members can differ in their site and coverage, and their own records have the known errors."], "members": [{"member": "Si(100)-(2×1), with one H on each dimer atom", "note": "2p3/2 of Cl, bonded to Si of the surface; counted from free ClF3's Cl bonded to 3 F", "r²SCAN": -8.96, "HSE06": -9.36, "PBEsol": -8.79}, {"member": "Si₀.₅Ge₀.₅(100)-(2×1), with one H on each dimer atom", "note": "2p3/2 of Cl, bonded to Si of the surface; counted from free ClF3's Cl bonded to 3 F", "r²SCAN": -9.02, "HSE06": -9.42, "PBEsol": -8.85}, {"member": "Ge(100)-(2×1), with one H on each dimer atom", "note": "2p3/2 of Cl in ClFH, bonded to H and F; counted from free ClF3's Cl bonded to 3 F; its own record has a doubt. Its energy was slow to settle, probably as electrons drifted into a level that the hole pulls down, so every functional's value may include some or all of that transfer.", "r²SCAN": -9.0, "HSE06": -9.05, "PBEsol": -8.81}], "agreement": {"margin": 0.1, "all methods": {"on_each_member's_sign": {"agree": 3, "disagree": 0}, "on_each_pair's_order": {"agree": 0, "disagree": 0, "too_close_to_tell": 3}}, "HSE06 against r²SCAN": {"on_each_member's_sign": {"agree": 3, "disagree": 0}, "on_each_pair's_order": {"agree": 0, "disagree": 0, "too_close_to_tell": 3}, "mean_difference": -0.283, "mean_absolute_difference_as_percent_of_the_mean_size": 3.2, "mean_absolute_difference_in_changes_between_members_as_percent_of_their_mean_size": null}, "PBEsol against r²SCAN": {"on_each_member's_sign": {"agree": 3, "disagree": 0}, "on_each_pair's_order": {"agree": 0, "disagree": 0, "too_close_to_tell": 3}, "mean_difference": 0.177, "mean_absolute_difference_as_percent_of_the_mean_size": 2.0, "mean_absolute_difference_in_changes_between_members_as_percent_of_their_mean_size": null}}}, {"quantity": "F 1s binding energy from the clean face's vacuum level, in eV", "methods_and_checks": ["Plane-wave PAW DFT in VASP 6.6.1, as the difference of total energies with and without a core hole, corrected on a surface for the hole's periodic images. Each functional takes the same structure, which r²SCAN+rVV10 in our DFT code relaxed, mostly from a learned potential's proposal. Each element's binding energies are tied to one measured line, so the functionals' agreement on their size shows little, and it's their changes between members that test them. The runs have a frozen core, and on our test molecules r²SCAN's 2p shifts of Al, Si, P and S were on average 6 to 7% larger than all-electron PySCF's, by up to 0.6 eV, and some metals' were off by as large a share or more. A small shift whose initial- and final-state parts nearly cancel can be off by a larger one. A member with unlike atoms of an element gives the sort that its note names. Unless the quantity names an element, that atom can be of another element from one member to the next, as the one that binds comes first. Outside metals each face has its own zero, its vacuum level, so a change of binding energy between faces includes that of their potentials, and spectra wouldn't show it as it stands. Members can differ in their site and coverage, and their own records have the known errors."], "members": [{"member": "Si(100)-(2×1), with one H on each dimer atom", "note": "1s of F, bonded to Si of the surface", "r²SCAN": 690.72, "HSE06": 690.59, "PBEsol": 690.61}, {"member": "Si₀.₅Ge₀.₅(100)-(2×1), with one H on each dimer atom", "note": "1s of F, bonded to Si of the surface; the mean of 2 at 690.19 and 1 at 690.33 in r²SCAN", "r²SCAN": 690.24, "HSE06": 690.09, "PBEsol": 690.15}, {"member": "Ge(100)-(2×1), with one H on each dimer atom", "note": "1s of F, bonded to Ge of the surface; the mean of 1 at 688.67 and 1 at 689.10 in r²SCAN", "r²SCAN": 688.88, "HSE06": 688.79, "PBEsol": 688.86}], "agreement": {"margin": 0.1, "all methods": {"on_each_member's_sign": {"agree": 3, "disagree": 0}, "on_each_pair's_order": {"agree": 3, "disagree": 0}}, "HSE06 against r²SCAN": {"on_each_member's_sign": {"agree": 3, "disagree": 0}, "on_each_pair's_order": {"agree": 3, "disagree": 0}, "mean_difference": -0.123, "mean_absolute_difference_as_percent_of_the_mean_size": 0.0, "mean_absolute_difference_in_changes_between_members_as_percent_of_their_mean_size": 3.3}, "PBEsol against r²SCAN": {"on_each_member's_sign": {"agree": 3, "disagree": 0}, "on_each_pair's_order": {"agree": 3, "disagree": 0}, "mean_difference": -0.0733, "mean_absolute_difference_as_percent_of_the_mean_size": 0.0, "mean_absolute_difference_in_changes_between_members_as_percent_of_their_mean_size": 4.9}}}, {"quantity": "shift from free ClF3's F bonded to Cl, in eV", "methods_and_checks": ["Plane-wave PAW DFT in VASP 6.6.1, as the difference of total energies with and without a core hole, corrected on a surface for the hole's periodic images. Each functional takes the same structure, which r²SCAN+rVV10 in our DFT code relaxed, mostly from a learned potential's proposal. Each element's binding energies are tied to one measured line, so the functionals' agreement on their size shows little, and it's their changes between members that test them. The runs have a frozen core, and on our test molecules r²SCAN's 2p shifts of Al, Si, P and S were on average 6 to 7% larger than all-electron PySCF's, by up to 0.6 eV, and some metals' were off by as large a share or more. A small shift whose initial- and final-state parts nearly cancel can be off by a larger one. A member with unlike atoms of an element gives the sort that its note names. Unless the quantity names an element, that atom can be of another element from one member to the next, as the one that binds comes first. Outside metals each face has its own zero, its vacuum level, so a change of binding energy between faces includes that of their potentials, and spectra wouldn't show it as it stands. Members can differ in their site and coverage, and their own records have the known errors."], "members": [{"member": "Si(100)-(2×1), with one H on each dimer atom", "note": "1s of F, bonded to Si of the surface; counted from free ClF3's F bonded to Cl (the mean of 3 such atoms, at 693.16 eV in r²SCAN, which lie from 692.35 to 694.77)", "r²SCAN": -2.44, "HSE06": -2.52, "PBEsol": -2.56}, {"member": "Si₀.₅Ge₀.₅(100)-(2×1), with one H on each dimer atom", "note": "1s of F, bonded to Si of the surface; the mean of 2 at -2.97 and 1 at -2.83 in r²SCAN; counted from free ClF3's F bonded to Cl (the mean of 3 such atoms, at 693.16 eV in r²SCAN, which lie from 692.35 to 694.77)", "r²SCAN": -2.92, "HSE06": -3.02, "PBEsol": -3.02}, {"member": "Ge(100)-(2×1), with one H on each dimer atom", "note": "1s of F, bonded to Ge of the surface; the mean of 1 at -4.49 and 1 at -4.06 in r²SCAN; counted from free ClF3's F bonded to Cl (the mean of 3 such atoms, at 693.16 eV in r²SCAN, which lie from 692.35 to 694.77)", "r²SCAN": -4.28, "HSE06": -4.32, "PBEsol": -4.32}], "agreement": {"margin": 0.1, "all methods": {"on_each_member's_sign": {"agree": 3, "disagree": 0}, "on_each_pair's_order": {"agree": 3, "disagree": 0}}, "HSE06 against r²SCAN": {"on_each_member's_sign": {"agree": 3, "disagree": 0}, "on_each_pair's_order": {"agree": 3, "disagree": 0}, "mean_difference": -0.0733, "mean_absolute_difference_as_percent_of_the_mean_size": 2.3, "mean_absolute_difference_in_changes_between_members_as_percent_of_their_mean_size": 3.3}, "PBEsol against r²SCAN": {"on_each_member's_sign": {"agree": 3, "disagree": 0}, "on_each_pair's_order": {"agree": 3, "disagree": 0}, "mean_difference": -0.0867, "mean_absolute_difference_as_percent_of_the_mean_size": 2.7, "mean_absolute_difference_in_changes_between_members_as_percent_of_their_mean_size": 4.3}}}, {"quantity": "shift from the substrate's own line, of a surface atom that the species has changed, in eV", "methods_and_checks": ["Plane-wave PAW DFT in VASP 6.6.1, as the difference of total energies with and without a core hole, corrected on a surface for the hole's periodic images. Each functional takes the same structure, which r²SCAN+rVV10 in our DFT code relaxed, mostly from a learned potential's proposal. Each element's binding energies are tied to one measured line, so the functionals' agreement on their size shows little, and it's their changes between members that test them. The runs have a frozen core, and on our test molecules r²SCAN's 2p shifts of Al, Si, P and S were on average 6 to 7% larger than all-electron PySCF's, by up to 0.6 eV, and some metals' were off by as large a share or more. A small shift whose initial- and final-state parts nearly cancel can be off by a larger one. A member with unlike atoms of an element gives the sort that its note names. Unless the quantity names an element, that atom can be of another element from one member to the next, as the one that binds comes first. Outside metals each face has its own zero, its vacuum level, so a change of binding energy between faces includes that of their potentials, and spectra wouldn't show it as it stands. Members can differ in their site and coverage, and their own records have the known errors."], "members": [{"member": "Si(100)-(2×1), with one H on each dimer atom", "note": "2p3/2 of surface Si bonded to H and Si, and to 2 F of the species", "r²SCAN": 2.55, "HSE06": 2.53, "PBEsol": 2.27}, {"member": "Si₀.₅Ge₀.₅(100)-(2×1), with one H on each dimer atom", "note": "2p3/2 of surface Si bonded to Si and Ge, and to 2 F of the species", "r²SCAN": 2.15, "HSE06": 2.16, "PBEsol": 1.93}, {"member": "Ge(100)-(2×1), with one H on each dimer atom", "note": "3d5/2 of surface Ge bonded to H and 2 Ge, and to F of the species", "r²SCAN": 1.05, "HSE06": 1.07, "PBEsol": 0.93}], "agreement": {"margin": 0.1, "all methods": {"on_each_member's_sign": {"agree": 3, "disagree": 0}, "on_each_pair's_order": {"agree": 3, "disagree": 0}}, "HSE06 against r²SCAN": {"on_each_member's_sign": {"agree": 3, "disagree": 0}, "on_each_pair's_order": {"agree": 3, "disagree": 0}, "mean_difference": 0.00333, "mean_absolute_difference_as_percent_of_the_mean_size": 0.9, "mean_absolute_difference_in_changes_between_members_as_percent_of_their_mean_size": 2.7}, "PBEsol against r²SCAN": {"on_each_member's_sign": {"agree": 3, "disagree": 0}, "on_each_pair's_order": {"agree": 3, "disagree": 0}, "mean_difference": -0.207, "mean_absolute_difference_as_percent_of_the_mean_size": 10.8, "mean_absolute_difference_in_changes_between_members_as_percent_of_their_mean_size": 10.7}}}]}